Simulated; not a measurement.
{"formula": "FrLuO2", "space_group": "P6_3/mmc", "property": "spin–orbit splittings at the band edges", "method": {"name": "r²SCAN with spin–orbit coupling", "program": "dft", "known_error": "In our tests on 11 semiconductors with no atom heavier than tellurium, r²SCAN's split-off energies were typically 5% under the measured ones (in Carrier and Wei, arXiv:cond-mat/0403409), while its gaps are usually too narrow, and its spin splittings have had only one test against measurement (Sakano et al., arXiv:1205.3005)."}, "notes": ["The bands, and so the gap, were made self-consistent with spin–orbit coupling, with no atom moved.", "The crystal has an inversion, which with time reversal keeps every level twofold, so no band's spins are split.", "r²SCAN puts lutetium's filled 4f level too high, so it may form the valence top here or mix into it, where a real crystal's doesn't.", "The remaining notes are on the crystal's structure and ground state.", "Nearly all the compounds of Fr from which the hull is built are copies of like elements' compounds, so a missing competing phase is likelier than usual.", "The gap in r²SCAN is typically 20 to 30% too narrow, by our tests."], "values": {"r²SCAN_gap_without_the_coupling_eV": 2.92, "r²SCAN_gap_with_the_coupling_eV": 2.86, "valence_top_at": "Γ", "conduction_bottom_at": "M", "valence_spin_splitting_meV": 0, "valence_spin_splitting_coefficient_α_eV_Å": 0, "conduction_spin_splitting_meV": 0, "conduction_spin_splitting_coefficient_α_eV_Å": 0}, "structure": {"cell": {"a": 3.509, "c": 13.84}, "sites": [["Fr", "2c", "1/3", "2/3", 0.25], ["Lu", "2a", 0, 0, 0], ["O", "4f", "1/3", "2/3", 0.5786]], "relaxed_in": "r²SCAN", "starting_structure": "a guess, made by putting other elements into another crystal's structure, with its cell estimated from like compounds, by learned potentials and a fit to DFT's volumes"}, "ground_state": {"method": "r²SCAN", "program": "dft", "energy_above_hull_meV_per_atom": 63, "magnetic_order": "none"}, "notes_on_the_results": {"notes": ["Without the coupling, neither edge is a threefold level that lies clear of the other bands, so no split-off energy is given.", "The remaining notes are on the crystal's structure and ground state.", "An estimate puts this formula's other structure higher. It rests on a stored DFT result in the DFT code's r²SCAN."]}, "run_times": {"this_property": ["r²SCAN+SOC single point with band energies (8 atoms, 98 k-points, with a search for the band edges over many further k-points): 72 s on 16 vCPUs (Intel Xeon)."]}}